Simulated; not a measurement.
{"formula": "C14H14O3P2S", "space_group": "P-1", "property": "spin–orbit splittings at the band edges", "method": {"name": "r²SCAN with spin–orbit coupling", "program": "dft", "known_error": "In our tests on 11 semiconductors with no atom heavier than tellurium, r²SCAN's split-off energies were typically 5% under the measured ones (in Carrier and Wei, arXiv:cond-mat/0403409), while its gaps are usually too narrow, and its spin splittings have had only one test against measurement (Sakano et al., arXiv:1205.3005)."}, "notes": ["The bands, and so the gap, were made self-consistent with spin–orbit coupling, with no atom moved.", "The crystal has an inversion, which with time reversal keeps every level twofold, so no band's spins are split.", "Coordinates of k are in the reciprocal axes of the conventional cell.", "The remaining notes are on the crystal's structure and ground state.", "In a crystal of molecules, the gap in r²SCAN+rVV10 was typically 35 to 45% narrower than by G₀W₀ in our tests."], "caution": "The crystal's structure or ground state is in some doubt; see the notes after the results.", "values": {"r²SCAN_gap_without_the_coupling_eV": 3.45, "r²SCAN_gap_with_the_coupling_eV": 3.46, "valence_top_at": "near k = (0.17, 0.17, 0.25)", "conduction_bottom_at": "zone-boundary point k = (0.5, 0, 0)", "valence_spin_splitting_meV": 0, "valence_spin_splitting_coefficient_α_eV_Å": 0, "conduction_spin_splitting_meV": 0, "conduction_spin_splitting_coefficient_α_eV_Å": 0}, "structure": {"cell": {"a": 8.971, "b": 9.307, "c": 10.901, "alpha": 113.89, "beta": 93.66, "gamma": 118.33}, "sites": [["C", "2i", -0.0379, 0.2864, 0.2233], ["C", "2i", 0.0963, 0.8876, 0.8919], ["C", "2i", 0.1093, 0.6127, 0.785], ["C", "2i", 0.1603, 0.1203, 0.6839], ["C", "2i", 0.225, 0.9612, 1.0162], ["C", "2i", 0.1792, 0.3651, 0.9421], ["C", "2i", 0.2379, 0.6859, 0.9103], ["C", "2i", 0.2953, 0.8603, 1.0262], ["C", "2i", 0.2997, 0.7678, 0.5387], ["C", "2i", 0.3125, 0.7661, 0.4116], ["C", "2i", 0.4442, 0.2767, 0.57], ["C", "2i", 0.4547, 0.2713, 0.441], ["C", "2i", 0.4159, 0.7493, 0.6122], ["C", "2i", 0.4393, 0.7426, 0.3563], ["H", "2i", -0.042, 0.0333, 0.1165], ["H", "2i", 0.0698, 0.4811, 0.6934], ["H", "2i", 0.0608, 0.3417, 0.3206], ["H", "2i", 0.0755, -0.0193, 0.5903], ["H", "2i", 0.1081, 0.406, 0.0125], ["H", "2i", 0.2716, 0.0979, 0.105], ["H", "2i", 0.1978, 0.7823, 0.5799], ["H", "2i", 0.2231, 0.7832, 0.3558], ["H", "2i", 0.2553, 0.1205, 0.7521], ["H", "2i", 0.2552, 0.3264, -0.0109], ["H", "2i", 0.3625, 0.2853, 0.3849], ["H", "2i", 0.3968, 0.9166, 0.1219], ["H", "2i", 0.4042, 0.7489, 0.7103], ["H", "2i", 0.4491, 0.7398, 0.2568], ["P", "2i", 0.2722, 0.2954, 0.6327], ["P", "2i", 0.3396, 0.5685, 0.9313], ["O", "2i", 0.1514, 0.2964, 0.5346], ["O", "2i", 0.3803, 0.4881, 0.785], ["O", "2i", 0.5054, 0.6965, 0.0534], ["S", "2i", 0.0123, 0.1647, 0.7755]], "relaxed_in": "r²SCAN+rVV10", "starting_structure": "a measured one from the Crystallography Open Database"}, "ground_state": {"method": "r²SCAN+rVV10", "program": "dft", "energy_above_hull_meV_per_atom": 138, "magnetic_order": "none"}, "notes_on_the_results": {"notes": ["Without the coupling, neither edge is a threefold level that lies clear of the other bands, so no split-off energy is given.", "The remaining notes are on the crystal's structure and ground state.", "The crystal's relaxation moved far from the starting structure.", "Its volume ends 6% smaller than in the measured structure from which it began. The calculation leaves out thermal and zero-point expansion."]}, "run_times": {"this_property": ["r²SCAN single point, 2 runs (68 atoms): 12 s (18 k-points) and 33 s (72 k-points) on 16 vCPUs (Intel Xeon).", "r²SCAN single point with band energies, 3 runs (68 atoms, 18 k-points): from 18 s (bands at 15 k-points) to 53 s (bands at 69 k-points) on 16 vCPUs (Intel Xeon), summing to 2.0 min.", "r²SCAN+SOC single point with band energies (68 atoms, 18 k-points, with a search for the band edges over many further k-points): 45 s on 16 vCPUs (Intel Xeon).", "Together these used 57 vCPU-minutes."]}}